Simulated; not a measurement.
{"formula": "BiCrSe3", "space_group": "P2_1/m", "property": "lattice thermal conductivity", "of": {"temperature_K": 300}, "method": {"name": "the phonons' Boltzmann equation with three-phonon, four-phonon and isotope scattering but none by spins, and wave-like tunnelling between branches, on forces from r²SCAN+rVV10", "program": "The DFT code, phono3py 4.13 and FourPhonon 1.3, with our own scripts for the force constants", "known_error": "In our test of r²SCAN+rVV10 near 300 K on 14 crystals of layers or chains, and none of molecules, it was typically a factor of 1.4 from the measured value, and mostly too high. None of those was a metal or a magnet, or held hydrogen."}, "notes": ["The crystal is taken as perfectly ordered, and any mixing of its elements on one kind of site, as in a solid solution, would usually lower the conductivity, and greatly if their masses differ widely.", "The conductivity is a mean over directions, for the perfect lattice as it is at 0 K, whether or not that survives to this temperature.", "Across weak bonds the value is the least sure: in three layered crystals, other random supercells moved it by 11 to 24%, and the ratio of the best direction to the worst by up to 37%.", "The forces are those of the ferromagnetic state that was calculated, at 0 K. Heat that the spins carry is left out, and so is their scattering of phonons. That scattering would lower the lattice's part, above all where the spins are disordered. In our test at 300 K, MnF₂, MnO and MnTe, and NiO and Fe₂O₃ with a U, came out at 0.7 to 1.4 times their measured conductivities, but Cr₂O₃ at 3.4 times.", "The strongest bonds set the cubic forces' share, which says little of a loosely held atom.", "The carriers' medians are weighted by the heat that each mode carries, and that of the free path needn't be the product of the other two. These medians follow whichever modes still carry the heat, so more scattering can raise them.", "The carriers' speed along a direction is only its part that way, and the figures that name no direction are of the mean.", "Branches are counted from the lowest at each wavevector.", "The phonons' mesh has 945 wavevectors, and a listed mode's share of the heat is that of all its equivalent wavevectors together. The modes nearest Γ also stand for the longer waves that the mesh misses, so their shares, and those of the lowest frequencies, depend on the mesh.", "Tunnelling between branches is in the conductivity, and is left out of the shares of the heat and of the medians.", "An element's sites are numbered in the order in which the structure lists them.", "The heat capacity and the diffusivity too are the vibrations' alone.", "Wavevectors q are in the reciprocal axes of the conventional cell.", "The vibrations are calculated without spin–orbit coupling, which can shift them with such heavy atoms.", "The remaining notes are on the crystal's structure and ground state.", "Without spin–orbit coupling, the gap in r²SCAN+rVV10 of a compound of Pb, Bi or Po can be far wider than the real one, as it is in PbTe and Bi₂Te₃.", "With spin–orbit coupling a gap in r²SCAN+rVV10 is usually too narrow, so it needn't be nearer the real one than the gap without.", "r²SCAN+rVV10 can choose the wrong magnetic order, or give one to a crystal that really has none."], "caution": "Some of these results are doubtful; see the notes after them.", "structure": {"cell": {"a": 6.866, "b": 3.844, "c": 9.473, "beta": 90.4}, "sites": [["Bi", "2e", 0.0803, 0.25, 0.2009], ["Cr", "2e", 0.4256, 0.25, 0.8296], ["Se", "2e", 0.125, 0.25, 0.6557], ["Se", "2e", 0.4416, 0.25, 0.3244], ["Se", "2e", 0.704, 0.25, 0.0123]], "relaxed_in": "r²SCAN+rVV10", "starting_structure": "a calculated one from the Alexandria database"}, "values": {"conductivity_W_per_m_K": 4.5, "conductivity_by_axis_W_per_m_K": {"a": 5.5, "b": 7.1, "c": 0.99}, "isotopically_pure_conductivity_W_per_m_K": 4.6, "conductivity_in_100_nm_grains_W_per_m_K": 2.4, "conductivity_by_axis_within_one_100_nm_grain_W_per_m_K": {"a": 2.4, "b": 4.3, "c": 0.37}, "frequency_below_which_heat_is_carried_in_100_nm_grains_cm-1": {"50%": 40, "90%": 108}, "percent_of_heat_by_the_lowest_three_branches_in_100_nm_grains": 64, "lattice_thermal_diffusivity_mm2_per_s": 2.9, "isochoric_heat_capacity_MJ_per_m3_K": 1.58, "heat_carriers": {"median_free_path_nm": 90, "median_speed_km_per_s": 1.8, "median_lifetime_ps": 43, "percent_of_heat_capacity_that_carries_half_the_heat": 0.78}, "heat_carriers_along_the_best_direction": {"median_speed_km_per_s": 1.5, "median_lifetime_ps": 30, "percent_of_heat_capacity_that_carries_half_the_heat": 0.95}, "heat_carriers_along_the_worst_direction": {"median_speed_km_per_s": 1.1, "median_lifetime_ps": 140, "percent_of_heat_capacity_that_carries_half_the_heat": 0.06}, "frequency_below_which_heat_is_carried_cm-1": {"50%": 29, "90%": 84}, "percent_of_heat_by_frequency_cm-1": {"0 to 20": 25, "20 to 40": 44, "40 to 60": 13, "60 to 80": 6, "80 to 100": 3, "100 to 120": 3, "over 120": 4}, "percent_of_heat_by_branch": {"1": 21, "2": 27, "3": 31, "4": 3, "5": 3, "6": 2, "7 to 30": 12}, "modes_that_carry_the_most_heat": [{"branch": 3, "at": "q = (1/9, 0, 0)", "equivalent_wavevectors": 2, "frequency_cm-1": 20, "speed_km_per_s": 3.6, "lifetime_ps": 200, "percent_of_heat": 3.8}, {"branch": 3, "at": "q = (0, 1/15, 1/7)", "equivalent_wavevectors": 4, "frequency_cm-1": 23, "speed_km_per_s": 3.3, "lifetime_ps": 97, "percent_of_heat": 2.8}, {"branch": 3, "at": "q = (0, 1/15, 0)", "equivalent_wavevectors": 2, "frequency_cm-1": 21, "speed_km_per_s": 3.5, "lifetime_ps": 130, "percent_of_heat": 2.7}, {"branch": 3, "at": "q = (1/9, 1/15, 0)", "equivalent_wavevectors": 4, "frequency_cm-1": 29, "speed_km_per_s": 3.4, "lifetime_ps": 79, "percent_of_heat": 2.5}, {"branch": 3, "at": "q = (1/9, 0, −1/7)", "equivalent_wavevectors": 2, "frequency_cm-1": 22, "speed_km_per_s": 3.2, "lifetime_ps": 160, "percent_of_heat": 2.1}, {"branch": 2, "at": "q = (1/9, 0, 0)", "equivalent_wavevectors": 2, "frequency_cm-1": 12, "speed_km_per_s": 2.1, "lifetime_ps": 270, "percent_of_heat": 1.8}, {"branch": 3, "at": "q = (1/9, 1/15, 1/7)", "equivalent_wavevectors": 4, "frequency_cm-1": 30, "speed_km_per_s": 3.2, "lifetime_ps": 69, "percent_of_heat": 1.7}, {"branch": 3, "at": "q = (1/9, 1/15, −1/7)", "equivalent_wavevectors": 4, "frequency_cm-1": 29, "speed_km_per_s": 3.2, "lifetime_ps": 64, "percent_of_heat": 1.5}], "heat_capacity_weighted_anharmonic_linewidth_percent_of_frequency": 1.1, "cubic_forces_at_classical_thermal_displacements_percent_of_harmonic": 18, "four_phonon_percent_of_heat_carrying_phonons_scattering": 5, "tunnelling_percent_of_conductivity": 2}, "ground_state": {"method": "r²SCAN+rVV10", "program": "dft", "energy_above_hull_meV_per_atom": 60, "magnetic_order": "ferromagnetic"}, "notes_on_the_results": {"notes": ["The force constants were fitted to the forces in 142 randomly displaced supercells, without the long-range forces of Born charges, which couldn't be calculated.", "The conductivity would be 5% higher without four-phonon scattering, and 4% lower in the relaxation-time approximation.", "Our own correction for the longest sound waves, which phono3py's mesh samples poorly, gives 13% of the conductivity.", "The grains' walls are taken to scatter every phonon. The conductivity in grains includes 0.08 W/(m K) of tunnelling, which was calculated again with the walls' scattering added to the modes' widths. The values by axis within one grain include tunnelling.", "By the fitted force constants, the lowest optical mode at Γ is 43 cm⁻¹, moving the atoms mostly along b, with 79% of its kinetic energy on Bi and 21% on Se (19% on Se1); and the lowest mode of the waves that double the cell, at q = (0, 0, 1/2), is 12 cm⁻¹, moving the atoms mostly along b, with 47% of its kinetic energy on Se (16% on Se1 and 16% on Se3), 43% on Bi and 10% on Cr. Under 40 cm⁻¹ the fit can be off by tens of cm⁻¹, and can hide a weak instability. A mode can be low because its atoms are heavy, so these shares needn't show which atom is held most loosely.", "A separate calculation of its harmonic spectrum, by frozen waves, found no imaginary mode at its own wavevectors.", "The remaining notes are on the crystal's structure and ground state.", "The crystal lies 60 meV per atom above another structure of this formula, one built by analogy with a form of CrSbSe₃, in space group Pnma."]}, "run_times": {"this_property": ["Drawing of randomly displaced supercells: 2 s on 4 vCPUs (AMD EPYC).", "r²SCAN+rVV10 single point, 146 runs (spin-polarised): from 38 s (30 atoms, 36 k-points) to 2.1 min (50 atoms, 24 k-points) on 16 vCPUs (AMD EPYC), summing to 3.0 h.", "PBEsol+U single point, 12 runs (10 atoms, spin-polarised): from 10 s (24 k-points, light settings) to 23 s (36 k-points) on 4 vCPUs (AMD EPYC), summing to 3.4 min.", "PBEsol+U search for the lowest filling of the orbitals, 2 runs (10 atoms, 12 k-points, spin-polarised, light settings): 8 to 11 s each on 4 vCPUs (AMD EPYC).", "PBEsol+U relaxation, 2 runs (10 atoms, spin-polarised): 28 s (360 k-points, 2 steps) and 38 s (144 k-points, 9 steps) on 16 vCPUs (AMD EPYC).", "PBEsol+U single point with band energies, 4 runs (10 atoms, 360 k-points, spin-polarised): from 25 s (bands at 84 k-points) to 36 s (bands at 40 k-points) on 16 vCPUs (AMD EPYC), summing to 1.9 min.", "phono3py and FourPhonon, phonon Boltzmann transport with three-phonon scattering and randomly sampled four-phonon processes, after a fit of force constants to given forces (10 atoms, 945 three-phonon q-points): 4.9 min on 16 vCPUs (Intel Xeon).", "Together these used 51 vCPU-hours."]}}